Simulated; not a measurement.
{"formula": "Pt2Se3S", "space_group": "P-3m1", "property": "lattice thermal conductivity", "of": {"temperature_K": 300}, "method": {"name": "the phonons' Boltzmann equation with three-phonon, four-phonon and isotope scattering but none by electrons, and wave-like tunnelling between branches, on forces from r²SCAN+rVV10", "program": "The DFT code, phono3py 4.13 and FourPhonon 1.3, with our own scripts for the force constants", "known_error": "In our test of r²SCAN+rVV10 near 300 K on 14 crystals of layers or chains, and none of molecules, it was typically a factor of 1.4 from the measured value, and mostly too high. None of those was a metal or a magnet, or held hydrogen."}, "notes": ["Se and S are ordered here on sites with like surroundings, over which a real sample may mix them at random. The conductivity is the ordered model's. Scattering by disorder is left out, so the disordered alloy's may be several times lower, above all where it mixes unlike masses.", "The conductivity is a mean over directions, for the perfect lattice as it is at 0 K, whether or not that survives to this temperature.", "The force constants were fitted to the forces in 90 randomly displaced supercells, without the long-range forces of Born charges, for which the crystal's gap in r²SCAN+rVV10 is too narrow.", "Across weak bonds the value is the least sure: in three layered crystals, other random supercells moved it by 11 to 24%, and the ratio of the best direction to the worst by up to 37%.", "The strongest bonds set the cubic forces' share, which says little of a loosely held atom.", "The carriers' medians are weighted by the heat that each mode carries, and that of the free path needn't be the product of the other two. These medians follow whichever modes still carry the heat, so more scattering can raise them.", "The carriers' speed along a direction is only its part that way, and the figures that name no direction are of the mean.", "Branches are counted from the lowest at each wavevector.", "The phonons' mesh has 891 wavevectors, and a listed mode's share of the heat is that of all its equivalent wavevectors together. The modes nearest Γ also stand for the longer waves that the mesh misses, so their shares, and those of the lowest frequencies, depend on the mesh.", "Tunnelling between branches is in the conductivity, and is left out of the shares of the heat and of the medians.", "The grains' walls are taken to scatter every phonon. The values by axis within one grain include tunnelling.", "As calculated, the crystal has no gap, or one of under 0.1 eV. Heat that electrons carry, which is most of a good metal's, is left out, and so is their scattering of phonons.", "An element's sites are numbered in the order in which the structure lists them.", "The heat capacity and the diffusivity too are the vibrations' alone.", "Wavevectors q are in the reciprocal axes of the conventional cell.", "The values leave out spin–orbit coupling."], "caution": "The crystal's structure or ground state is in some doubt; see the notes after the results.", "values": {"conductivity_W_per_m_K": 33, "conductivity_by_axis_W_per_m_K": {"a": 48, "b": 48, "c": 3.0}, "isotopically_pure_conductivity_W_per_m_K": 34, "conductivity_in_100_nm_grains_W_per_m_K": 14, "conductivity_by_axis_within_one_100_nm_grain_W_per_m_K": {"a": 21, "b": 21, "c": 1.2}, "frequency_below_which_heat_is_carried_in_100_nm_grains_cm-1": {"50%": 73, "90%": 136}, "percent_of_heat_by_the_lowest_three_branches_in_100_nm_grains": 46, "lattice_thermal_diffusivity_mm2_per_s": 18, "isochoric_heat_capacity_MJ_per_m3_K": 1.86, "heat_carriers": {"median_free_path_nm": 120, "median_speed_km_per_s": 2.4, "median_lifetime_ps": 40, "percent_of_heat_capacity_that_carries_half_the_heat": 3.9}, "heat_carriers_along_the_best_direction": {"median_speed_km_per_s": 2.1, "median_lifetime_ps": 40, "percent_of_heat_capacity_that_carries_half_the_heat": 2.6}, "heat_carriers_along_the_worst_direction": {"median_speed_km_per_s": 0.67, "median_lifetime_ps": 57, "percent_of_heat_capacity_that_carries_half_the_heat": 0.66}, "frequency_below_which_heat_is_carried_cm-1": {"50%": 58, "90%": 115}, "percent_of_heat_by_frequency_cm-1": {"0 to 20": 5, "20 to 40": 20, "40 to 60": 26, "60 to 80": 21, "80 to 100": 13, "100 to 120": 6, "120 to 140": 4, "over 140": 5}, "percent_of_heat_by_branch": {"1": 9, "2": 23, "3": 29, "4": 11, "5": 7, "6": 3, "7 to 36": 18}, "modes_that_carry_the_most_heat": [{"branch": 3, "at": "q = (1/9, 0, 0)", "equivalent_wavevectors": 6, "frequency_cm-1": 26, "speed_km_per_s": 4.5, "lifetime_ps": 210, "percent_of_heat": 3.2}, {"branch": 3, "at": "q = (1/9, 0, 1/11)", "equivalent_wavevectors": 6, "frequency_cm-1": 26, "speed_km_per_s": 4.1, "lifetime_ps": 290, "percent_of_heat": 3.2}, {"branch": 3, "at": "q = (1/9, 1/9, 1/11)", "equivalent_wavevectors": 12, "frequency_cm-1": 46, "speed_km_per_s": 4.2, "lifetime_ps": 89, "percent_of_heat": 1.6}, {"branch": 2, "at": "q = (0, 1/9, 1/11)", "equivalent_wavevectors": 6, "frequency_cm-1": 15, "speed_km_per_s": 2.3, "lifetime_ps": 380, "percent_of_heat": 1.3}, {"branch": 3, "at": "q = (1/9, 1/9, 0)", "equivalent_wavevectors": 6, "frequency_cm-1": 45, "speed_km_per_s": 4.3, "lifetime_ps": 120, "percent_of_heat": 1.3}, {"branch": 2, "at": "q = (1/9, 0, 0)", "equivalent_wavevectors": 6, "frequency_cm-1": 16, "speed_km_per_s": 2.8, "lifetime_ps": 180, "percent_of_heat": 1.0}, {"branch": 3, "at": "q = (0, 1/9, 1/11)", "equivalent_wavevectors": 6, "frequency_cm-1": 30, "speed_km_per_s": 4.2, "lifetime_ps": 84, "percent_of_heat": 1.0}, {"branch": 3, "at": "q = (2/9, 0, 1/11)", "equivalent_wavevectors": 6, "frequency_cm-1": 51, "speed_km_per_s": 4.3, "lifetime_ps": 94, "percent_of_heat": 0.9}], "heat_capacity_weighted_anharmonic_linewidth_percent_of_frequency": 0.29, "cubic_forces_at_classical_thermal_displacements_percent_of_harmonic": 14, "four_phonon_percent_of_heat_carrying_phonons_scattering": 5, "tunnelling_percent_of_conductivity": 1}, "structure": {"cell": {"a": 7.353, "c": 5.3}, "sites": [["Pt", "1a", 0, 0, 0], ["Pt", "3e", 0.5, 0, 0], ["Se", "6i", 0.166, 0.834, 0.2529], ["S", "2d", "1/3", "2/3", 0.7886]], "relaxed_in": "r²SCAN+rVV10", "starting_structure": "a calculated one from the Alexandria database"}, "ground_state": {"method": "r²SCAN+rVV10", "program": "dft", "energy_above_hull_meV_per_atom": 4, "magnetic_order": "none"}, "notes_on_the_results": {"notes": ["The conductivity would be 7% higher without four-phonon scattering, and 17% lower in the relaxation-time approximation.", "Our own correction for the longest sound waves, which phono3py's mesh samples poorly, gives 5% of the conductivity.", "By the fitted force constants, the lowest optical mode at Γ is 93 cm⁻¹, with 69% of its kinetic energy on Pt (47% on Pt1 and 22% on Pt2) and 29% on Se; and the lowest mode of the waves that double the cell, at A, is 30 cm⁻¹, moving the atoms mostly perpendicular to c, with 63% of its kinetic energy on Pt (47% on Pt2 and 16% on Pt1) and 32% on Se. Under 40 cm⁻¹ the fit can be off by tens of cm⁻¹, and can hide a weak instability. A mode can be low because its atoms are heavy, so these shares needn't show which atom is held most loosely.", "A separate calculation of its harmonic spectrum, by frozen waves, found no imaginary mode at its own wavevectors.", "The remaining notes are on the crystal's structure and ground state.", "In r²SCAN+rVV10, a gap as narrow as this crystal's is often half the real one, or less."]}, "run_times": {"this_property": ["Drawing of randomly displaced supercells: 1 s on 4 vCPUs (AMD EPYC).", "r²SCAN+rVV10 single point, 94 runs: from 20 s (36 atoms, 24 k-points) to 95 s (60 atoms, 36 k-points) on 16 vCPUs (AMD EPYC), summing to 61 min.", "phono3py and FourPhonon, phonon Boltzmann transport with three-phonon scattering and randomly sampled four-phonon processes, after a fit of force constants to given forces (12 atoms, 891 three-phonon q-points): 3.4 min on 16 vCPUs (AMD EPYC).", "Together these used 17 vCPU-hours."]}}